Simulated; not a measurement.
{"formula": "TmNiGe3", "space_group": "Cmmm", "property": "relaxed structure and formation energy", "method": {"name": "r²SCAN", "program": "our DFT code", "known_error": "On compounds of trivalent lanthanides with 4f in the core in our tests, it missed measured volumes by 1.5% and five formation enthalpies by 0.1 eV per atom on average. Its competing phases and elements may have used one too. Put on one zero, their energies agreed within 0.13 meV per atom in nine of ten, but about one magnetic run in fifty ended in another state."}, "notes": ["A learned potential took the relaxation's first steps, and DFT finished it. No distortion of lower symmetry was looked for, except any that an order of spins or orbitals brings, so the crystal may be unstable against one.", "The hull is built from a list of measured and predicted phases of these elements, in the same method. Most of those were relaxed by a learned potential and then loosely by DFT, which in a few left the potential's cell as it was.", "The states at the Fermi level are averaged over about 0.1 eV.", "A label such as Ge1 counts that element's sites, in the structure's order.", "The formation energy is relative to hcp Tm (taken without spin, though weak 5d moments would lower it by about 25 meV per atom), ferromagnetic fcc Ni and diamond Ge.", "Tm is calculated as trivalent, with its 4f electrons held in the core, so their moment and levels are left out. Its PAW file is pslibrary's, regenerated with an added f projector that was set by agreement with VASP.", "Holding 4f in the core leaves false steps in formation energy from one lanthanide to the next. The energy above the hull mostly cancels these steps. A frozen 4f shell overstates the lanthanides' contraction. In our r²SCAN tests against measured cells, insulators' volumes were typically 2% too large with Pr or Nd and 1 to 2% too small with Dy to Tm, against 0.5% too large with Y, La or Lu."], "structure": {"cell": {"a": 4.047, "b": 21.379, "c": 4.031}, "sites": [["Tm", "4i", 0, 0.1683, 0], ["Ni", "4j", 0, 0.3889, 0.5], ["Ge", "4i", 0, 0.4426, 0], ["Ge", "4j", 0, 0.0577, 0.5], ["Ge", "4j", 0, 0.2832, 0.5]], "relaxed_in": "r²SCAN", "before_relaxation": {"source": "a calculated one from the Materials Project", "space_group": "Cmmm", "cell": {"a": 4.035, "b": 21.396, "c": 4.04}, "sites": [["Tm", "4i", 0, 0.1684, 0], ["Ni", "4j", 0, 0.389, 0.5], ["Ge", "4i", 0, 0.4425, 0], ["Ge", "4j", 0, 0.0576, 0.5], ["Ge", "4j", 0, 0.2835, 0.5]]}}, "values": {"formation_energy_eV_per_atom": -0.577, "energy_above_hull_meV_per_atom": 0, "band_gap_eV": 0.0, "states_at_fermi_level_per_eV_per_atom": 0.24, "unenhanced_sommerfeld_coefficient_mJ_per_K2_per_mol_of_atoms": 0.58, "density_g_per_cm3": 8.48, "volume_Å3_per_atom": 17.44, "magnetic_order_without_4f_moments": "none", "dimensions_of_bonding": 3, "is_polar": false, "nearest_neighbours_Å": {"Ni–Ge": 2.26, "Tm–Ge": 3.04}, "neighbours": {"Tm": "10 Ge at 3.04 to 3.18 Å and 4 Ni at 3.11 Å", "Ni": "5 Ge (1 at 2.26 and 4 at 2.32 Å) and 4 Tm at 3.11 Å", "Ge1": "2 Ni at 2.32 Å, 1 Ge at 2.45 Å and 2 Tm at 3.12 Å [4 more Ge at 2.86 Å]", "Ge2": "2 Ni at 2.32 Å, 1 Ge at 2.47 Å and 2 Tm at 3.11 Å [4 more Ge at 2.86 Å]", "Ge3": "1 Ni at 2.26 Å, 2 Ge at 2.47 Å and 6 Tm (4 at 3.04 and 2 at 3.18 Å)"}, "lowest_mixture_of_other_formulas": [{"formula": "TmNiGe2", "space_group": "Immm", "share_of_atoms": 0.8, "formation_energy_eV_per_atom": -0.716, "structure_is_from": "the Materials Project"}, {"formula": "Ge", "share_of_atoms": 0.2}], "energy_above_that_mixture_meV_per_atom": -4}, "notes_on_the_results": {"notes": ["Learned potentials relaxed some other structures of this formula and put them higher, and DFT didn't calculate them. The nearest is in space group I4mm, and is estimated to lie about 120 meV per atom higher.", "The relaxed crystal is itself among the listed phases, one from the Materials Project, and the Materials Project or the COD lists a sample in its space group.", "No lower state came from starting with parallel or opposed spins."]}, "run_times": {"relaxation_and_ground_state": ["The learned potential PET-OMat, first guess at the structure, which DFT may not use (10 atoms): 8 s on 4 vCPUs (Intel Xeon).", "Our DFT code, r²SCAN single point, 10 runs (10 atoms): from 13 s (60 k-points, spin-polarised) to 38 s (528 k-points) on 4 vCPUs (AMD EPYC), summing to 3.5 min.", "Our DFT code, r²SCAN single point, 4 runs (20 atoms, spin-polarised, light settings): from 14 s (135 k-points) to 21 s (100 k-points) on 16 vCPUs (AMD EPYC), summing to 75 s.", "Our DFT code, r²SCAN relaxation (10 atoms, 243 k-points, 6 steps): 13 s on 16 vCPUs (AMD EPYC).", "Our DFT code, r²SCAN single point with band energies (10 atoms, 240 k-points, bands at 212 k-points): 19 s on 16 vCPUs (AMD EPYC).", "Together these used 43 vCPU-minutes."]}}